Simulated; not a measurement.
{"material": "amorphous SiO₂/largely crystalline HfO₂ with an oxide layer of 50% Ge and 50% Ho", "family": "dipole layers between amorphous silica and largely crystalline hafnia", "design": {"dopant": "Ho", "codopant": "Ge", "share": 50}, "added_cations_1e14_per_cm2": {"Ge": 3.63, "Ho": 3.63}, "method": "Learned potentials made this structure. NEP89 quenched the two films, and PET-MAD relaxed them, and then, with every mass set to 25 u, melted the middle of the stack at 5000 K, held it at 3200 K for 4.5 ps, cooled it to 1400 K in 9 ps and then to 100 K, and relaxed it. r²SCAN in our DFT code at 500 eV (PAW, Γ point, dipole correction) then relaxed it for up to 12 steps, towards 0.12 eV/Å. Atoms tagged 0 stayed where the potentials put them, and those tagged 2 moved as one body. The undoped stacks' and crystalline oxides' values were calculated beforehand in our DFT code, with the same PAW files. A threshold shift is the vacuum step of a blank, which is the same stack with a layer of HfO₂, less this stack's. The learned potential is poor for open 4f shells, so it melted Y in place of Ho, and only the DFT relaxation tells the two apart. There Ho is trivalent, with its 4f electrons held in the core, so their levels are left out of the gap.", "check_against_measurements": "This method missed its check: for six elements, differences between mean shifts were 0.32 V off, where 0.25 was allowed and predicting no change gives 0.44. That supports a large change's direction, and not its size. The other quantities are unchecked. No measured shift was compared for Ge. No measured shift was compared for Ho.", "limits": "There is no silicon channel, gate metal or fixed charge, and the layer was put at the interface by hand. The potentials have no explicit long-range electrostatics. PET-MAD's energies favour large dipoles more than r²SCAN's do, so it probably exaggerates differences between layers. The slab's free faces can set its gap. The melt's height is fixed by an assumed volume for each oxide, which the added thickness mostly repeats.", "note": "This is one small glass. Its step scatters from glass to glass by 0.6 to 1.2 V, depending on the layer, so only the mean of many is a prediction. A state's shares are as our DFT code divides it among the atoms, and another division would give other shares.", "caution": "Some of these results are doubtful; see the notes after them.", "zero_of_the_shifts": "The blank only adds HfO₂ to HfO₂, which should shift nothing, yet its vacuum step lies 0.26 ± 0.05 V from that of the stack with no layer, for an unknown cause. So the zero of these shifts is unsure by about that much, and those from the blank were mostly more negative than the measured ones. This layer's mean shift is negative from the blank and positive from the stack with no layer, so the calculation doesn't show which way it moves a threshold.", "threshold_shift_of_all_cells_V": {"mean": -0.225, "standard_error": 0.069, "cells": 126, "mean_from_the_stack_with_no_layer": 0.033}, "r2SCAN": {"vacuum_step_hafnia_less_silica_eV": -1.702, "slab_gap_eV": 4.343, "highest_filled_state_shares": {"O": 0.95, "Si": 0.03, "Hf": 0.0, "Ho": 0.02, "Ge": 0.01}, "lowest_empty_state_shares": {"O": 0.55, "Si": 0.01, "Hf": 0.31, "Ho": 0.07, "Ge": 0.06}, "threshold_shift_V": 0.11, "largest_force_left_eV_per_angstrom": 0.095, "dopants": {"Ge": {"effective_coordination_number": 3.95, "oxygen_bond_angstrom": 1.753, "share_of_its_oxygens_on_Si": 0.2, "share_of_its_oxygens_on_Hf": 0.53}, "Ho": {"effective_coordination_number": 5.49, "oxygen_bond_angstrom": 2.256, "share_of_its_oxygens_on_Si": 0.29, "share_of_its_oxygens_on_Hf": 0.67}}, "Si_O_Si_bridges": 43, "oxygens_on_one_Si": 10, "O_O_bonds": 0}, "structure_from_the_learned_potentials": {"cell_angstrom": [10.5, 10.5, 29.0], "elements": "O O O Si O O Si O O Si Si Si O O Si Si O Si O Si O Si Si Si O O Si O Si O O O Si Si O O Si O O Si O O Si O O O O O O O O O O Si O Si Si O O Si O O O O O O O O Si O O O O O O O Hf Hf Hf Hf Hf Hf O Hf O Hf O O O O Hf O Hf O O O Hf O O Hf O O O O O O Hf Hf O O O O Hf Hf O O O O O O O O O O Hf O O O O O Hf Hf Hf Hf O Hf O Hf O O O O O Hf O Ho O O Ho Ge O O O Ge O O Ho Ge O O O Ho O O O Ge", "tags": "1001000010000011101111011111001000101000010000101111001100011000011101012112222121111112122211222211221111112121212121112122212122112222121212211111111111111111111111", "positions_angstrom": [[10.157, 1.528, 11.553], [1.394, 6.51, 7.379], [8.62, 4.161, 5.122], [10.201, 7.658, 11.036], [8.257, 10.079, 8.661], [5.277, 7.773, 5.593], [3.845, 8.242, 6.161], [9.301, 0.424, 6.56], [4.87, 8.257, 10.182], [4.896, 7.31, 8.872], [1.675, 0.043, 8.747], [8.517, 4.153, 8.25], [9.757, 8.275, 7.293], [2.667, 0.768, 7.71], [8.313, 9.787, 10.231], [7.078, 3.78, 10.591], [3.866, 3.459, 14.407], [6.628, 7.547, 6.447], [4.45, 5.863, 9.422], [1.101, 0.78, 11.659], [4.008, 1.896, 9.778], [4.336, 1.984, 13.9], [4.367, 3.67, 6.164], [5.925, 8.372, 11.405], [7.816, 0.574, 11.046], [0.731, 1.68, 15.84], [7.982, 7.117, 12.933], [0.901, 7.695, 12.121], [2.022, 5.938, 5.996], [6.277, 7.185, 8.014], [7.254, 8.656, 10.567], [3.202, 4.806, 6.03], [3.911, 0.792, 6.7], [8.727, 9.536, 7.211], [6.455, 2.684, 9.552], [3.847, 7.892, 7.765], [8.613, 1.609, 11.982], [3.892, 2.138, 5.742], [4.679, 3.568, 7.754], [0.535, 7.675, 8.099], [0.061, 2.708, 6.29], [4.608, 1.99, 12.316], [7.195, 4.681, 5.792], [7.486, 8.92, 6.379], [1.434, 8.998, 8.343], [0.747, 5.16, 5.28], [5.381, 9.292, 12.609], [3.81, 9.864, 5.919], [9.74, 9.21, 10.725], [7.937, 3.066, 11.771], [7.968, 6.052, 14.145], [2.12, 2.013, 11.859], [7.202, 4.192, 7.33], [10.064, 4.243, 5.941], [6.429, 7.053, 12.305], [4.391, 5.265, 10.939], [5.148, 2.332, 8.682], [7.341, 6.294, 5.731], [0.371, 0.977, 8.546], [3.511, 2.471, 11.198], [1.791, 0.037, 10.368], [2.702, 7.331, 5.407], [9.688, 4.899, 7.392], [8.979, 2.593, 8.366], [5.714, 4.137, 5.314], [0.106, 7.076, 9.569], [3.347, 4.045, 10.98], [8.13, 4.682, 9.717], [9.943, 1.676, 7.414], [3.918, 6.303, 12.024], [5.21, 1.019, 7.695], [0.989, 10.333, 12.959], [10.147, 0.992, 23.878], [1.609, 4.624, 18.171], [10.184, 4.31, 20.281], [1.398, 3.385, 21.862], [3.15, 4.803, 22.344], [1.398, 2.14, 23.45], [8.403, 7.385, 23.454], [8.333, 5.348, 15.95], [6.65, 4.804, 22.343], [8.496, 3.492, 19.572], [7.299, 6.634, 17.075], [8.187, 8.176, 19.846], [4.545, 4.526, 18.014], [3.678, 0.7, 18.571], [9.889, 7.101, 19.97], [8.409, 8.634, 21.871], [8.819, 4.146, 17.742], [1.399, 5.913, 22.063], [10.15, 10.049, 22.356], [1.401, 8.634, 21.87], [1.47, 3.41, 19.769], [3.323, 9.94, 20.124], [10.153, 8.681, 23.833], [3.149, 8.683, 23.826], [8.399, 2.138, 23.448], [3.147, 3.435, 23.819], [2.313, 6.748, 16.642], [4.788, 3.841, 16.113], [10.148, 3.434, 23.824], [4.898, 0.664, 22.06], [10.372, 9.863, 20.103], [2.805, 8.394, 14.119], [6.501, 7.251, 19.924], [4.704, 7.289, 17.973], [4.895, 8.464, 19.708], [3.107, 5.976, 18.307], [4.901, 5.917, 22.055], [5.766, 1.654, 14.646], [6.646, 3.434, 23.814], [3.194, 4.722, 20.214], [3.147, 10.051, 22.353], [6.967, 0.365, 18.384], [3.154, 6.24, 23.872], [5.513, 1.865, 18.723], [8.401, 0.661, 22.064], [2.883, 7.395, 19.691], [8.194, 8.617, 13.47], [0.462, 2.208, 18.564], [3.148, 0.994, 23.875], [10.223, 5.999, 16.268], [1.397, 0.662, 22.065], [4.896, 3.391, 21.86], [6.648, 10.052, 22.352], [8.336, 9.362, 18.229], [6.65, 6.241, 23.871], [7.774, 0.815, 16.455], [8.405, 3.385, 21.862], [8.401, 5.914, 22.06], [7.762, 2.268, 15.148], [4.851, 3.475, 19.751], [4.897, 2.14, 23.444], [4.902, 7.387, 23.45], [10.15, 6.239, 23.876], [10.15, 4.8, 22.348], [5.146, 9.844, 18.148], [1.401, 7.386, 23.455], [3.25, 0.87, 14.44], [6.652, 8.683, 23.824], [6.653, 9.83, 20.223], [4.9, 8.639, 21.868], [6.646, 0.994, 23.873], [0.964, 8.185, 19.836], [5.739, 8.396, 15.405], [0.274, 3.633, 16.757], [5.885, 4.629, 11.232], [9.218, 3.585, 15.167], [4.452, 7.227, 13.789], [0.745, 7.444, 16.371], [8.373, 1.562, 19.141], [3.145, 2.2, 19.797], [6.691, 4.247, 20.134], [1.252, 8.702, 13.519], [3.534, 2.23, 16.844], [0.544, 8.48, 17.818], [10.234, 0.185, 18.005], [5.729, 7.123, 16.581], [4.858, 5.849, 15.634], [8.267, 1.182, 13.529], [6.73, 3.846, 15.928], [6.74, 9.914, 14.196], [0.277, 8.445, 15.005], [2.251, 0.025, 17.29], [9.024, 6.774, 11.73], [2.376, 1.181, 15.932]]}, "structure_after_r2SCAN": {"cell_angstrom": [10.5, 10.5, 29.0], "elements": "O O O Si O O Si O O Si Si Si O O Si Si O Si O Si O Si Si Si O O Si O Si O O O Si Si O O Si O O Si O O Si O O O O O O O O O O Si O Si Si O O Si O O O O O O O O Si O O O O O O O Hf Hf Hf Hf Hf Hf O Hf O Hf O O O O Hf O Hf O O O Hf O O Hf O O O O O O Hf Hf O O O O Hf Hf O O O O O O O O O O Hf O O O O O Hf Hf Hf Hf O Hf O Hf O O O O O Hf O Ho O O Ho Ge O O O Ge O O Ho Ge O O O Ho O O O Ge", "tags": "1001000010000011101111011111001000101000010000101111001100011000011101012112222121111112122211222211221111112121212121112122212122112222121212211111111111111111111111", "positions_angstrom": [[10.332, 1.723, 11.326], [1.394, 6.51, 7.379], [8.62, 4.161, 5.122], [10.326, 7.708, 11.019], [8.257, 10.079, 8.661], [5.277, 7.773, 5.593], [3.845, 8.242, 6.161], [9.301, 0.424, 6.56], [4.958, 8.296, 10.15], [4.896, 7.31, 8.872], [1.675, 0.043, 8.747], [8.517, 4.153, 8.25], [9.757, 8.275, 7.293], [2.667, 0.768, 7.71], [8.419, 9.804, 10.227], [7.105, 3.814, 10.574], [4.48, 3.797, 14.383], [6.628, 7.547, 6.447], [4.456, 5.9, 9.506], [1.223, 0.908, 11.6], [4.042, 1.974, 9.828], [4.825, 2.276, 13.942], [4.367, 3.67, 6.164], [6.042, 8.388, 11.341], [7.985, 0.538, 11.194], [1.21, 2.112, 15.984], [8.159, 7.244, 12.893], [1.0, 7.812, 12.13], [2.022, 5.938, 5.996], [6.277, 7.185, 8.014], [7.375, 8.653, 10.519], [3.202, 4.806, 6.03], [3.911, 0.792, 6.7], [8.727, 9.536, 7.211], [6.465, 2.707, 9.552], [3.847, 7.892, 7.765], [8.842, 1.723, 11.917], [3.892, 2.138, 5.742], [4.679, 3.568, 7.754], [0.535, 7.675, 8.099], [0.061, 2.708, 6.29], [4.865, 2.134, 12.335], [7.195, 4.681, 5.792], [7.486, 8.92, 6.379], [1.434, 8.998, 8.343], [0.747, 5.16, 5.28], [5.54, 9.406, 12.485], [3.81, 9.864, 5.919], [9.87, 9.247, 10.642], [8.014, 3.093, 11.71], [8.249, 6.239, 14.138], [2.319, 2.023, 11.949], [7.202, 4.192, 7.33], [10.064, 4.243, 5.941], [6.582, 7.153, 12.335], [4.477, 5.36, 11.054], [5.148, 2.332, 8.682], [7.341, 6.294, 5.731], [0.371, 0.977, 8.546], [3.673, 2.553, 11.285], [1.887, 0.101, 10.348], [2.702, 7.331, 5.407], [9.688, 4.899, 7.392], [8.979, 2.593, 8.366], [5.714, 4.137, 5.314], [0.196, 7.064, 9.577], [3.446, 4.131, 11.151], [8.142, 4.721, 9.698], [9.943, 1.676, 7.414], [4.098, 6.449, 12.134], [5.21, 1.019, 7.695], [0.935, 10.502, 12.892], [10.768, 1.621, 23.878], [2.222, 5.128, 18.094], [10.794, 4.952, 20.274], [2.019, 4.014, 21.862], [3.771, 5.431, 22.343], [2.019, 2.768, 23.45], [9.025, 8.013, 23.453], [8.79, 5.721, 15.959], [7.271, 5.432, 22.343], [9.109, 4.05, 19.625], [7.777, 7.144, 16.909], [8.795, 8.779, 19.866], [5.117, 5.096, 17.999], [4.28, 1.291, 18.627], [10.536, 7.75, 20.019], [9.03, 9.262, 21.87], [9.308, 4.644, 17.759], [2.021, 6.542, 22.063], [10.772, 10.677, 22.356], [2.022, 9.263, 21.87], [2.059, 4.013, 19.758], [3.941, 10.527, 20.161], [10.775, 9.31, 23.832], [3.77, 9.311, 23.826], [9.02, 2.766, 23.448], [3.768, 4.064, 23.818], [2.782, 7.304, 16.616], [5.287, 4.342, 16.109], [10.769, 4.062, 23.823], [5.52, 1.293, 22.059], [10.984, 10.51, 20.088], [2.968, 8.738, 13.938], [7.105, 7.847, 19.888], [5.263, 7.871, 17.902], [5.483, 9.026, 19.682], [3.67, 6.553, 18.26], [5.522, 6.546, 22.055], [6.295, 1.858, 14.548], [7.268, 4.063, 23.814], [3.788, 5.35, 20.197], [3.768, 10.68, 22.352], [7.562, 0.968, 18.441], [3.775, 6.869, 23.871], [6.091, 2.466, 18.726], [9.022, 1.289, 22.064], [3.466, 7.996, 19.632], [8.436, 8.767, 13.317], [0.938, 2.824, 18.634], [3.77, 1.623, 23.874], [10.691, 6.399, 16.294], [2.018, 1.291, 22.065], [5.518, 4.019, 21.86], [7.27, 10.68, 22.351], [8.906, 9.935, 18.255], [7.272, 6.869, 23.87], [8.55, 1.455, 16.636], [9.026, 4.014, 21.862], [9.023, 6.542, 22.059], [8.29, 2.602, 15.109], [5.454, 4.096, 19.741], [5.519, 2.769, 23.444], [5.523, 8.015, 23.449], [10.771, 6.867, 23.875], [10.772, 5.429, 22.348], [5.741, 10.431, 18.171], [2.022, 8.014, 23.454], [3.703, 1.241, 14.569], [7.273, 9.311, 23.823], [7.263, 10.417, 20.243], [5.521, 9.268, 21.867], [7.268, 1.622, 23.872], [1.58, 8.856, 19.803], [6.081, 8.87, 15.227], [0.749, 4.127, 16.804], [5.974, 4.7, 11.267], [9.7, 3.953, 15.188], [4.64, 7.589, 13.796], [1.156, 7.896, 16.401], [8.933, 2.119, 19.284], [3.738, 2.812, 19.814], [7.303, 4.84, 20.14], [1.358, 8.917, 13.455], [4.039, 2.749, 16.865], [1.025, 9.022, 17.781], [10.734, 0.792, 17.968], [6.208, 7.658, 16.455], [5.283, 6.324, 15.616], [8.734, 1.396, 13.514], [7.201, 4.159, 15.919], [7.036, 10.219, 13.797], [0.519, 8.769, 15.018], [2.779, 0.56, 17.456], [9.151, 6.812, 11.681], [2.866, 1.639, 16.045]]}, "notes_on_the_results": {"known_limit": "Where our DFT code holds a lanthanide's 4f shell in the core, it uses pslibrary's PAW files with an added f projector. That projector was set by agreement with VASP, so a repeat in VASP isn't wholly independent. "}, "run_times": ["melt and quench of 2 cells with the learned potential PET-MAD, 64 runs (166 atoms): 2,345 to 5,804 s each on 4 vCPUs (AMD EPYC, Intel Xeon).", "r²SCAN relaxation in our DFT code, 127 runs (166 atoms): 104 to 1,293 s each on 16 vCPUs (AMD EPYC, Intel Xeon).", "HSE06 single point in our DFT code, 4 runs (166 atoms): 643 to 992 s each on 16 vCPUs (AMD EPYC)."]}